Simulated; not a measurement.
{"formula": "ThRh2", "space_group": "P6_3/mmc", "property": "electron–phonon coupling and superconductivity", "method": {"name": "Harmonic phonons and their coupling to the electrons by linear response in PBEsol, with spin–orbit coupling, and then the isotropic Eliashberg equations, with an assumed μ* of 0.13, the conventional value (arXiv:cond-mat/9604124), which we take at the phonons' root mean square energy", "program": "dft", "known_error": "In our tests on 11 heavy superconductors it gave 0.4 to 3.4 times the measured transition temperatures, and typically 0.8 times."}, "notes": ["The mesh of phonons stands for a supercell 12 Å wide. The electrons' smearing of 0.4 eV, with which the phonons were calculated, can hide a weak charge-density wave. For the sums over the Fermi surface, the phonons and their coupling were interpolated onto a much denser mesh.", "With an eighth of the points on the mesh for the Fermi surface, λ comes out within 1%. The full mesh's density of states is within 3% of the converged one. The phonons' own mesh wasn't refined. At q = (0.5, 0, 0) and q = (0.5, 0, 0.5) in the reciprocal axes of the cell that is given, where a distortion would double the primitive cell, the phonons are merely interpolated, so an instability there could be missed.", "A transition temperature of zero means that none was found down to 0.1 K.", "It's in PBEsol since we don't run r²SCAN's linear response with spin–orbit coupling."], "caution": "Some of these results are doubtful; see the notes after them.", "values": {"electron_phonon_coupling_lambda": 0.23, "lambda_by_the_element_that_moves": {"Th": 0.09, "Rh": 0.13}, "three_lowest_branches_share_of_lambda_percent": 34, "most_strongly_coupled_share_of_the_zone_that_gives_half_of_lambda_percent": 16, "superconducting_temperature_K": 0.0, "superconducting_temperature_at_other_mu_star_K": {"0.10": 0, "0.16": 0}, "superconducting_temperature_anisotropic_K": 0.0, "sommerfeld_coefficient_with_phonon_enhancement_mJ_per_K2_per_mol_of_formula_units": 2.2, "states_of_both_spins_at_fermi_level_per_eV_per_atom": 0.26, "plasma_energy_eV": 1.9, "root_mean_square_fermi_speed_1e6_m_per_s": 0.32, "coupling_weighted_logarithmic_mean_phonon_energy_meV": 9.6, "coupling_weighted_root_mean_square_phonon_energy_meV": 12, "lambda_times_mean_square_phonon_energy_meV2": 33, "phonon_energy_below_which_half_of_lambda_lies_meV": 10, "highest_phonon_energy_meV": 20}, "structure": {"cell": {"a": 4.704, "c": 5.926}, "sites": [["Th", "2c", "1/3", "2/3", 0.25], ["Rh", "2a", 0, 0, 0], ["Rh", "2d", "1/3", "2/3", 0.75]], "relaxed_in": "r²SCAN", "starting_structure": "a measured one from the Crystallography Open Database"}, "ground_state": {"method": "r²SCAN", "program": "dft", "energy_above_hull_meV_per_atom": 16, "magnetic_order": "none"}, "notes_on_the_results": {"notes": ["The values aren't for the structure given, but for the one to which it relaxes again in PBEsol without spin–orbit coupling, where its volume is 2.8% smaller."]}, "run_times": {"this_property": ["PBEsol single point, 2 runs (6 atoms): 6 s (100 k-points) and 13 s (1,089 k-points) on 4 vCPUs (Intel Xeon).", "PBEsol relaxation (6 atoms, 448 k-points, 5 steps): 12 s on 4 vCPUs (Intel Xeon).", "PBEsol+SOC DFPT electron–phonon coupling with its ground state, Boltzmann resistivity and Eliashberg equations (6 atoms, 486 k-points, 18-point q-mesh, 9,216-point fine k- and q-mesh): 37 min on 60 vCPUs (Intel Xeon).", "Together these used 37 vCPU-hours."]}}